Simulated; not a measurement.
{"formula": "Mn3GaN", "space_group": "Pm-3m", "property": "magnetocrystalline anisotropy and orbital moments", "method": {"name": "r²SCAN with spin–orbit coupling, in the projected form, by second variation, summed by tetrahedra, without the spins' canting", "program": "dft", "known_error": "On 20 ferromagnetic metals in our tests, given their measured structures and orders, it had the measured easy direction for 16 and the anisotropy constant within a factor of two for 10, but another order can reverse its sign. r²SCAN has no unique form for spins that can tilt. On 60 random magnets with small cells, in the DFT code but with smearing, older PAW data and coarser k-meshes, the spin–orbit part in its multicollinear form, which we trust less, differed from the projected form's by a median of 21%, and had the other sign for 6."}, "notes": ["The anisotropy is for 0 K, and includes the dipolar energy. We haven't tested the orbital moments against measurements.", "The remaining notes are on the crystal's structure and ground state.", "r²SCAN can give a metal moments that are too large, or that the real one lacks, and can choose the wrong order.", "r²SCAN's large moments on Mn made several metals' volumes over 5% too large in our tests."], "caution": "The crystal's structure or ground state is in some doubt; see the notes after the results.", "structure": {"cell": {"a": 3.993}, "sites": [["Mn", "3c", 0, 0.5, 0.5], ["Ga", "1a", 0, 0, 0], ["N", "1b", 0.5, 0.5, 0.5]], "relaxed_in": "r²SCAN", "starting_structure": "a measured one from the Crystallography Open Database"}, "values": {"anisotropy_constant_MJ_per_m3": -0.58, "anisotropy_energy_meV_per_magnetic_atom": -0.077, "easy_plane_at_right_angles_to": "c", "direction_is_clear_of_the_k_point_error": true, "field_that_turns_it_out_of_the_plane_T": 2.2, "spin_magnetisation_T": 0.65, "orbital_moments_μB": {"spins along c": {"Mn": 0.01, "Ga": -0.001, "N": -0.004}, "spins along a": {"Mn": 0.008, "Ga": -0.002, "N": 0.001}}}, "ground_state": {"method": "r²SCAN", "program": "dft", "energy_above_hull_meV_per_atom": 0, "magnetic_order": "ferrimagnetic"}, "notes_on_the_results": {"notes": ["In the calculated order, spins are opposed in 2/3 of the Mn–Mn pairs at 2.82 Å and in none at 3.99 Å. The real crystal's pattern can be another.", "Spin–orbit coupling is added to the collinear state by second variation. In r²SCAN the spin moments within atomic spheres are Mn 3.18 and −3.16; Ga −0.07 μB.", "The spins lie in the plane at right angles to c. Along c they cost 0.077 meV per magnetic atom more, so K = −0.58 MJ/m³, to within about 0.03 from the k-points and how they are summed. The order has less symmetry than the crystal, and these directions are for one of its domains.", "In meV per magnetic atom, the energy along a less that along c is made of +0.016 from spin–orbit coupling in second variation with smearing, +0.002 from removing the smearing and −0.095 from the dipolar fields between the atoms (without a sample's shape). Half the change in each element's spin–orbit energy is Mn +0.030, Ga −0.012, N +0.000. That splits what two elements cause together equally between them, and would add up to the first part if second order were exact.", "Orbital moments are means over a site's atoms, projected on orthogonalised (Löwdin) atomic orbitals, in second variation, and positive where parallel to the atom's spin.", "As a magnet it has no easy axis, and so no magnetic hardness.", "The dipolar part is summed over the spin density of the run without spin–orbit coupling. It leaves out each atom's field on itself, taking an atom to be all the points that lie nearest to it. With touching spheres as the atoms, it would be −0.093 meV per magnetic atom, in place of −0.095.", "In its projected form, r²SCAN sees the spin density only along the direction that is being tested, so a tilt of the spins away from that direction has no exchange field. Symmetry lets the spins cant when they lie along some of these directions. The projected form leaves out the energy of that canting, which can exceed the whole anisotropy, and reverse its sign.", "The finest k-mesh has 5,488 points. The directions' energies are summed on it by tetrahedra, which have no smearing but converge more slowly with the k-mesh. The density, the spin and orbital moments and the elements' shares have a Gaussian smearing of 0.1 eV. The PAW data and the cutoff, of 561 eV, are the defaults of the DFT code.", "The remaining notes are on the crystal's structure and ground state.", "Its volume ends 8% larger than in the measured structure from which it began, which is beyond the usual error.", "A non-collinear magnetic order, of which none was calculated, is likely to be lower."]}, "run_times": {"this_property": ["r²SCAN single point (5 atoms, 686 k-points, spin-polarised): 10 s on 4 vCPUs (Intel Xeon).", "NumPy and SciPy, dipolar sum over the spin density: 3 s on 4 vCPUs (Intel Xeon).", "r²SCAN single point with force-theorem magnetic anisotropy, continued from the converged state (5 atoms, 686 k-points, 5,488-point k-mesh for the non-self-consistent bands, spin-polarised): 95 s on 4 vCPUs (Intel Xeon).", "Together these used 7.2 vCPU-minutes."]}}